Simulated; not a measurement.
{"formula": "CsAuBr6", "space_group": "P-1", "property": "band gap", "method": {"name": "HSE06, without phonons or spin–orbit coupling, but for the values that name the coupling", "program": "dft", "known_error": "In our one test on a compound with trivalent Cu, Ag or Au, the mixed-valent AgO, HSE06's gap was a few tenths of an eV narrower than the measured one, though it often overstates other metals' gaps between d levels."}, "notes": ["The change that spin–orbit coupling makes to the gap is from HSE06 made self-consistent with it.", "Coordinates of k are in the reciprocal axes of the conventional cell."], "values": {"band_gap_eV": 2.1, "gap_type": "indirect", "valence_top_at": "zone-boundary point k = (0.5, −0.5, 0)", "conduction_bottom_at": "zone-boundary point k = (0, 0.5, −0.5)", "least_direct_gap_eV": 2.28, "least_direct_gap_at": "zone-boundary point k = (0.5, −0.5, 0)", "band_gap_with_spin_orbit_eV": 2.05, "least_direct_gap_with_spin_orbit_eV": 2.24}, "structure": {"cell": {"a": 4.789, "b": 7.175, "c": 8.735, "alpha": 98.31, "beta": 91.5, "gamma": 113.99}, "sites": [["Cs", "1a", 0, 0, 0], ["Au", "1f", 0.5, 0, 0.5], ["Br", "2i", 0.2064, 0.5816, 0.1046], ["Br", "2i", 0.2998, 0.2358, 0.638], ["Br", "2i", 0.347, 0.7783, 0.6983]], "relaxed_in": "r²SCAN+rVV10", "starting_structure": "a guess, made by putting other elements into another crystal's structure, and relaxing or resizing it with learned potentials"}, "ground_state": {"method": "r²SCAN+rVV10", "program": "dft", "energy_above_hull_meV_per_atom": 4, "band_gap_eV": 1.34, "band_gap_with_spin_orbit_eV": 1.31, "magnetic_order": "none"}, "notes_on_the_results": {"notes": ["In hindsight, the test on AgO probably shows no error of HSE06's."]}, "run_times": {"this_property": ["HSE06 single point with band energies (8 atoms, 72 k-points, bands at 6 k-points): 23 s on 32 vCPUs (Intel Xeon).", "HSE06 single point with band energies (8 atoms, 18 k-points, bands at 3 k-points): 6 s on 16 vCPUs (AMD EPYC).", "HSE06+SOC single point with band energies (8 atoms, 18 k-points, bands at 3 k-points): 38 s on 16 vCPUs (AMD EPYC).", "Together these used 24 vCPU-minutes."]}}